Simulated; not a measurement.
{"subject": "Diffusion of B in place of Si, with one Si vacancy, along the coincidence interface of Si-terminated CoSi2(111) with Ta-terminated WC-type TaN(0001)", "series": ["Vacancies, alone or with a guest, diffusing along the coincidence interface of Si-terminated CoSi2(111) with Ta-terminated WC-type TaN(0001), in which the moving element changes", "Diffusion of B in place of Si, with one Si vacancy, along interfaces of CoSi2 (fluorite), in which the liner or cap changes"], "method": "Plane-wave PAW r²SCAN, at a cutoff of 510 eV, with no spin–orbit coupling, zero-point energy, tunnelling or entropy. The periodic cell has 189 sites and one defect, 9.9 Å from its images. Its size is fixed, as are the atoms at its second interface, 15.5 Å away through the CoSi2 and 11.0 Å on the other side. The perfect crystal's cell has 96 sites, and meshes that are about as dense. The perfect crystal's lowest form was also relaxed in r²SCAN in a cell of 324 sites. That changes its lowest energy by -0.14 eV in r²SCAN, and the segregation energies count from there. PBEsol and RPBE take r²SCAN's change. The perfect crystal's barriers are still the smaller cell's. A learned potential proposed the defect's forms and the hops between them, some of several atoms at once, from 4.5 Å into the CoSi2, where heights are negative, to 1.0 Å beyond the interface. The guest wasn't tried on the sites of the TaN or inside that, where it may lie lower. An optimiser of ours then relaxed on r²SCAN's forces the forms that might be lowest, and the forms and saddles of the lowest routes, aiming at 0.03 eV/Å, on 4 k-points and with a Gaussian smearing of 0.25 eV. Those runs had no spin. It passed by those of the host's hops that the potential, corrected by the case's DFT results, put about 0.3 eV or more under their route's top. For some lesser hop it found only a path that stays under the route's top, and no saddle. Hops in which atoms pass from site to site in a ring round the cell, or that take an antisite about half its width from the rest of the defect, were left out. Each relaxed hop was traced from end to end, in steps that move no atom by more than about 1 Å, so a short one may have no points but its ends and its top. No frequencies were calculated. Each energy is a single point on 24 k-points, with a search for lower electronic states, extrapolated from a smearing of 0.15 eV. There the program solves a few k-points and interpolates to the rest, and the search's trials take a coarser mesh. The other methods are such single points on r²SCAN's deciding structures, on 24 k-points, scaled to their own volume of CoSi2: PBEsol (480 eV, lengths × 0.9993) and RPBE (480 eV, lengths × 1.0144). Lengths, charges and moments are r²SCAN's. A route is a chain of hops that carries B on without end, at least partly along the named direction, and its migration barrier is its highest point over that defect's lowest form. A guest and its vacancy or extra atom travel together, within about half the cell's width, so routes on which they part are left out. Of the host's atoms only Si was sent from site to site, so forms and routes with antisites weren't sought, though any that turned up count. They could raise or lower the barrier. Each migration barrier counts from the lowest state in its own cell, so where the interface binds the mover it can have a higher one than the crystal and still carry more.", "known_errors": "In random cases without a gap, a second search, twice as hard and on another potential, changed the easiest direction's value by 0.03 eV on average (2% of the mean value), and by over 0.1 eV in 4 of 32, and the other direction's by 0.02 eV on average (1% of the mean value), and by over 0.1 eV in 3 of 32. In tests, mostly of metals' grain boundaries, a new search in a cell of about twice the area changed the easiest direction's value by 0.15 eV on average (8% of the mean value), and by over 0.1 eV in 7 of 12, and the other direction's by 0.13 eV on average (6% of the mean value), and by over 0.1 eV in 3 of 11. One ordered boundary or interface at 0 K isn't a real one, which is more disordered and has many routes. ", "lab_check": "This sort missed its lab check, of activation energies along wires' interfaces. Differences between liners or caps were off by 0.39 eV, or 128% of their measured size. Real liners and caps are often amorphous, and ours are crystals.", "clean_interface": {"method": "r²SCAN", "surface_cells_of_wire_and_partner": [7, 12], "angle_between_their_shortest_lattice_vectors_deg": 10.9, "wire_strain_percent": 0, "partner_principal_strains_percent": [-2.2, -2.2], "wire_thickness_A": 15.5, "partner_thickness_A": 11.0, "wire_atoms_in_a_full_layer": 21, "wire_atoms_added_at_the_interface": 0, "wires_outer_layers": [{"atoms": 21, "spacing_from_the_partners_first_layer_A": 2.78}], "pairs_across_the_interface": {"Co-N": {"shortest_A": 3.96}, "Co-Ta": {"shortest_A": 2.75, "within_3.55_A": {"pairs_per_nm2": 21.0, "mean_A": 3.06}}, "Si-N": {"shortest_A": 3.57}, "Si-Ta": {"shortest_A": 2.42, "within_3.37_A": {"pairs_per_nm2": 25.7, "mean_A": 2.79}}}, "a_layer_of_the_wire": "It has 3 planes, over which its values are means. The outermost plane is 2.15 Å from the partner's first layer.", "work_of_separation_J_m2": 3.88, "work_of_parting_one_layer_within_the_wire_J_m2": 2.96, "found_by": "learned potentials' searches over translations and the number of the wire's formula units, with the lowest forms relaxed in r²SCAN. The orientation and termination were chosen, and the interface was kept sharp."}, "doubts": ["Some of these results are doubtful; see the notes after them."], "in_the_perfect_crystal": [{"defect": "B in place of Si, with one Si vacancy", "searched": {"PET-MAD": {"starts": 109, "forms": 23, "paths": 310}, "r²SCAN": {"forms": 7, "paths": 3, "further_tops_looked_at": 8}}, "forms": [{"form": "A", "B": {"neighbours_A": {"Co": [2.0, 2.1, 2.11, 2.15], "Si": [2.29, 2.29, 2.46]}, "next_atom_beyond_those_A": 3.11, "Voronoi_volume_A3": 11.1, "from_the_nearest_Si_site_A": 0.45, "Bader_charge_e": -0.33}, "emptiest_Si_site_before_it_was_emptied": {"neighbours_A": {"Co": [2.3, 2.3, 2.3, 2.3], "Si": [2.66, 2.66, 2.66, 2.66, 2.66, 2.66]}, "next_atom_beyond_those_A": 3.76, "Voronoi_volume_A3": 13.5}, "nearest_atom_to_that_site_now_A": 2.06, "B_to_that_A": 2.83, "over_the_lowest_form_eV": {"r²SCAN": 0.0}}, {"form": "B", "B": {"neighbours_A": {"Co": [2.06, 2.12, 2.12, 2.12], "Si": [2.25, 2.25, 2.25]}, "next_atom_beyond_those_A": 3.23, "Voronoi_volume_A3": 10.7, "from_the_nearest_Si_site_A": 0.71, "Bader_charge_e": -0.41}, "emptiest_Si_site_before_it_was_emptied": {"neighbours_A": {"Co": [2.3, 2.3, 2.3, 2.3], "Si": [2.66, 2.66, 2.66, 2.66, 2.66, 2.66]}, "next_atom_beyond_those_A": 3.76, "Voronoi_volume_A3": 13.5}, "nearest_atom_to_that_site_now_A": 1.83, "B_to_that_A": 3.89, "over_the_lowest_form_eV": {"r²SCAN": 0.1}}], "main_hops": [{"hop": 1, "between_forms": ["one that isn't listed", "one that isn't listed"], "atoms_that_move_A": [["Si", 2.62]], "Si_at_the_top": {"neighbours_A": {"Co": [2.16, 2.17]}, "next_atom_beyond_those_A": 2.52, "Voronoi_volume_A3": 15.8, "Bader_charge_e": 0.56}, "top_over_the_lowest_form_eV": {"r²SCAN": 1.41}}, {"hop": 2, "between_forms": ["A", "A"], "atoms_that_move_A": [["B", 3.06]], "B_at_the_top": {"neighbours_A": {"Co": [1.84, 1.84]}, "next_atom_beyond_those_A": 2.99, "Voronoi_volume_A3": 15.1, "Bader_charge_e": 0.13}, "top_over_its_two_ends_eV": {"r²SCAN": [1.41, 1.41]}, "top_over_the_lowest_form_eV": {"r²SCAN": 1.41}}], "lowest_route_in_any_direction": {"hops_in_a_repeat": 10, "repeat_A": 3.76, "highest_hop": 2, "migration_barrier_eV": {"r²SCAN": 1.41, "PBEsol": 1.5, "RPBE": 1.35}}}], "at_the_interface": [{"defect": "B in place of Si, with one Si vacancy", "searched": {"PET-MAD": {"starts": 690, "forms": 506, "paths": 593}, "r²SCAN": {"forms": 53, "paths": 31, "further_tops_looked_at": 19}}, "forms": [{"form": "A", "B": {"height_A": -0.95, "neighbours_A": {"Co": [2.02, 2.08, 2.17], "Si": [2.32, 2.4], "Ta": [2.4]}, "next_atom_beyond_those_A": 2.58, "Voronoi_volume_A3": 10.7, "from_the_nearest_Si_site_A": 0.28, "Bader_charge_e": -0.68}, "emptiest_Si_site_before_it_was_emptied": {"height_A": -1.19, "neighbours_A": {"Co": [2.15, 2.26, 2.28], "Si": [2.39, 2.52, 2.67], "Ta": [2.42]}, "next_atom_beyond_those_A": 3.28, "Voronoi_volume_A3": 13.6}, "nearest_atom_to_that_site_now_A": 1.97, "B_to_that_A": 3.78, "over_the_lowest_form_eV": {"r²SCAN": 0.0}}, {"form": "B", "B": {"height_A": -0.96, "neighbours_A": {"Co": [2.0, 2.08, 2.15]}, "next_atom_beyond_those_A": 2.39, "Voronoi_volume_A3": 10.9, "from_the_nearest_Si_site_A": 0.19, "Bader_charge_e": -0.63}, "emptiest_Si_site_before_it_was_emptied": {"height_A": -1.19, "neighbours_A": {"Co": [2.15, 2.26, 2.28], "Si": [2.39, 2.52, 2.67], "Ta": [2.42]}, "next_atom_beyond_those_A": 3.28, "Voronoi_volume_A3": 13.6}, "nearest_atom_to_that_site_now_A": 1.83, "B_to_that_A": 3.89, "over_the_lowest_form_eV": {"r²SCAN": 0.08}}, {"form": "C", "B": {"height_A": -0.83, "neighbours_A": {"Co": [1.98, 1.98, 1.99]}, "next_atom_beyond_those_A": 2.27, "Voronoi_volume_A3": 10.0, "from_the_nearest_Si_site_A": 0.49, "Bader_charge_e": -0.82}, "emptiest_Si_site_before_it_was_emptied": {"height_A": -1.04, "neighbours_A": {"Co": [2.17, 2.24, 2.27], "Si": [2.44, 2.59, 2.74], "Ta": [2.47]}, "next_atom_beyond_those_A": 2.76, "Voronoi_volume_A3": 13.0}, "nearest_atom_to_that_site_now_A": 1.87, "B_to_that_A": 3.48, "host_atoms_well_off_their_sites": 1, "over_the_lowest_form_eV": {"r²SCAN": 0.97}}, {"form": "D", "B": {"height_A": -0.9, "neighbours_A": {"Co": [2.03, 2.11], "Si": [2.11, 2.22], "Ta": [2.34]}, "next_atom_beyond_those_A": 2.6, "Voronoi_volume_A3": 11.2, "from_the_nearest_Si_site_A": 0.62, "Bader_charge_e": -0.99}, "emptiest_Si_site_before_it_was_emptied": {"height_A": -1.11, "neighbours_A": {"Co": [2.19, 2.22, 2.23]}, "next_atom_beyond_those_A": 2.52, "Voronoi_volume_A3": 12.9}, "nearest_atom_to_that_site_now_A": 1.25, "B_to_that_A": 3.33, "host_atoms_well_off_their_sites": 2, "over_the_lowest_form_eV": {"r²SCAN": 1.85}}], "main_hops": [{"hop": 1, "between_forms": ["C", "D"], "atoms_that_move_A": [["B", 2.96]], "B_at_the_top": {"height_A": -0.75, "neighbours_A": {"Co": [1.96, 2.22], "Si": [2.0], "Ta": [2.3, 2.33]}, "next_atom_beyond_those_A": 2.67, "Voronoi_volume_A3": 11.4, "Bader_charge_e": -1.14}, "top_over_its_two_ends_eV": {"r²SCAN": [1.69, 0.8]}, "top_over_the_lowest_form_eV": {"r²SCAN": 2.65}}], "lowest_route_along_[-101]": {"hops_in_a_repeat": 39, "repeat_A": {"[-101]": 9.4, "[1-21]": 3.26}, "highest_hop": 1, "migration_barrier_eV": {"r²SCAN": 2.65, "PBEsol": 2.51, "RPBE": 2.17}}, "lowest_route_along_[1-21]": {"hops_in_a_repeat": 39, "repeat_A": {"[-101]": 9.4, "[1-21]": 3.26}, "highest_hop": 1, "migration_barrier_eV": {"r²SCAN": 2.65, "PBEsol": 2.51, "RPBE": 2.17}}}], "result": {"in the perfect crystal": {"migration_barrier_eV": {"r²SCAN": 1.41, "PBEsol": 1.5, "RPBE": 1.35}}, "along [-101]": {"migration_barrier_eV": {"r²SCAN": 2.65, "PBEsol": 2.51, "RPBE": 2.17}}, "along [1-21]": {"migration_barrier_eV": {"r²SCAN": 2.65, "PBEsol": 2.51, "RPBE": 2.17}}, "segregation_energy_eV_negative_if_bound": {"r²SCAN": -2.7, "PBEsol": -2.71, "RPBE": -2.25}, "easiest_top_over_the_lowest_state_in_the_perfect_crystal_eV": {"r²SCAN": -0.05, "PBEsol": -0.2, "RPBE": -0.08}, "easiest_direction_less_the_perfect_crystal_eV": {"r²SCAN": 1.24, "PBEsol": 1.0, "RPBE": 0.81}, "agreement": "The methods agree on the sign. In r²SCAN, PBEsol and RPBE the migration barrier is higher along the interface. They span 0.43 eV, or 35% of the largest.", "with_the_segregation_energy_counted": {"about": "That difference plus the segregation energy is the change in the activation energy of the flux that this defect carries, while it's dilute and in equilibrium with the perfect crystal. A strongly bound one soon fills its sites, and then gains less. Another defect may carry more.", "easiest_direction_less_the_perfect_crystal_eV": {"r²SCAN": -1.46, "PBEsol": -1.7, "RPBE": -1.43}, "agreement": "The methods agree on the sign. In r²SCAN, PBEsol and RPBE that flux has a lower activation energy along the interface. They span 0.27 eV, or 16% of the largest."}, "log10_rates": {"about": "The common logarithm of (kT/h) exp(−E/kT), per second, with that migration barrier as E. The prefactor is assumed, and entropies and correlation are left out, so it may be off by a few powers of ten. It's for a defect that is already there.", "at_100_C": {"easiest direction": {"r²SCAN": -22.9, "PBEsol": -21.0, "RPBE": -16.4, "spread": 6.5}, "perfect crystal": {"r²SCAN": -6.2, "PBEsol": -7.4, "RPBE": -5.3, "spread": 2.1}}, "at_400_C": {"easiest direction": {"r²SCAN": -6.7, "PBEsol": -5.6, "RPBE": -3.1, "spread": 3.6}, "perfect crystal": {"r²SCAN": 2.6, "PBEsol": 1.9, "RPBE": 3.0, "spread": 1.1}}}}, "structures": {"of": "B in place of Si, with one Si vacancy, at the interface, relaxed in r²SCAN", "cell_A": [[9.3964, 3.255, 0.0], [-7.5171, 6.51, 0.0], [-0.1639, 0.9145, 26.5371]], "interface_at_z_A": 13.27, "symbols": "Co Co Co Co Co Co Co N N N N N N N N N N N N Ta Ta Ta Ta Ta Ta Ta Ta Ta Ta Ta Ta Si Si Si Si Si Si Si Si Si Si Si Si Si Si Co Co Co Co Co Co Co Co Co Co Co Co Co Co Co Co Co Co Co Co Co Co Co Co Co Co Co Co Ta Ta Ta Ta Ta Ta Ta Ta Ta Ta Ta Ta N N N N N N N N N N N N Ta Ta Ta Ta Ta Ta Ta Ta Ta Ta Ta Ta N N N N N N N N N N N N Ta Ta Ta Ta Ta Ta Ta Ta Ta Ta Ta Ta Si Si Si Si Si Si Si Si Si Si Si Si Si Si Si Si Si Si Si Si Si Si Si Si Si Si Si Si Si Si Si Si Si Si Si Si Si Si Si Si Si Si Si Si Si Si Si Si Si Si Si Si Si Si B", "lowest_form_A": [[-0.28, 9.35, 25.7], [5.3, 6.03, 25.63], [-5.94, 5.94, 25.7], [-0.35, 2.76, 25.63], [-2.2, 6.02, 25.65], [3.42, 2.76, 26.13], [1.46, 6.03, 25.7], [3.73, 4.38, 21.62], [-0.01, 7.63, 21.68], [0.94, 4.9, 21.61], [1.87, 2.2, 21.62], [-2.83, 8.19, 21.63], [-1.88, 5.46, 21.58], [-0.97, 2.74, 21.58], [-4.71, 6.03, 21.6], [5.61, 6.57, 21.57], [6.53, 3.84, 21.6], [1.85, 9.8, 21.67], [2.8, 7.1, 21.67], [5.26, 4.99, 23.02], [1.55, 8.18, 23.33], [2.44, 5.46, 23.11], [3.42, 2.76, 23.17], [-1.25, 8.77, 23.11], [-0.32, 5.97, 23.08], [0.57, 3.22, 23.02], [-3.07, 6.56, 23.03], [-2.21, 3.84, 23.08], [8.09, 4.4, 23.07], [-5.94, 7.06, 23.11], [4.4, 7.66, 23.07], [1.67, 10.32, 25.23], [-2.22, 3.85, 25.54], [-4.14, 7.26, 25.21], [1.7, 3.81, 25.21], [-0.37, 7.23, 25.24], [5.19, 3.73, 25.2], [3.33, 7.01, 25.23], [7.32, 3.99, 0.1], [-3.95, 4.06, 0.1], [1.69, 0.74, 0.13], [-0.13, 4.01, 0.1], [-2.02, 7.27, 0.14], [3.58, 4.04, 0.13], [1.71, 7.27, 0.1], [1.7, 7.26, 2.38], [7.33, 4.02, 2.37], [-3.94, 4.01, 2.37], [1.66, 0.74, 2.41], [-0.19, 4.0, 2.37], [-2.03, 7.25, 2.42], [3.58, 4.06, 2.42], [3.56, 6.2, 5.56], [1.68, 9.41, 5.54], [-2.09, 2.92, 5.5], [-3.97, 6.16, 5.54], [1.69, 2.93, 5.5], [-0.2, 6.16, 5.54], [5.47, 2.92, 5.52], [5.4, 5.07, 8.63], [3.55, 8.36, 8.79], [-0.27, 1.85, 8.56], [-2.1, 5.07, 8.68], [3.6, 1.87, 8.58], [1.65, 5.08, 8.66], [-0.18, 8.27, 8.72], [7.21, 3.81, 11.8], [-3.94, 3.78, 11.92], [-5.89, 7.06, 11.26], [-0.19, 3.92, 11.88], [-2.16, 7.15, 11.94], [3.47, 4.05, 11.89], [1.81, 7.07, 12.05], [5.32, 4.94, 14.08], [1.54, 8.14, 14.41], [2.44, 5.44, 14.24], [3.44, 2.77, 14.3], [-1.2, 8.69, 14.35], [-0.33, 6.03, 14.26], [0.56, 3.31, 14.39], [-3.09, 6.59, 14.42], [-2.2, 3.92, 14.35], [8.14, 4.37, 14.32], [-5.95, 7.1, 14.26], [4.37, 7.64, 14.26], [3.75, 4.39, 15.71], [-0.01, 7.62, 15.84], [0.91, 4.93, 15.8], [1.88, 2.21, 15.78], [-2.81, 8.21, 15.82], [-1.87, 5.49, 15.83], [-0.98, 2.76, 15.81], [-4.72, 6.02, 15.78], [5.6, 6.56, 15.73], [6.58, 3.86, 15.75], [1.88, 9.82, 15.8], [2.81, 7.07, 15.79], [5.31, 4.93, 17.19], [1.56, 8.18, 17.27], [2.5, 5.47, 17.22], [3.44, 2.76, 17.23], [-1.26, 8.73, 17.26], [-0.32, 6.01, 17.25], [0.61, 3.3, 17.25], [-3.15, 6.56, 17.26], [-2.21, 3.84, 17.24], [8.13, 4.39, 17.24], [-5.96, 7.1, 17.24], [4.37, 7.64, 17.22], [3.74, 4.39, 18.68], [-0.01, 7.64, 18.73], [0.93, 4.93, 18.7], [1.87, 2.21, 18.7], [-2.83, 8.19, 18.71], [-1.89, 5.47, 18.7], [-0.96, 2.75, 18.7], [-4.72, 6.01, 18.7], [5.62, 6.55, 18.68], [6.56, 3.85, 18.69], [1.86, 9.81, 18.72], [2.8, 7.1, 18.71], [5.3, 4.93, 20.13], [1.55, 8.18, 20.22], [2.49, 5.47, 20.17], [3.43, 2.76, 20.17], [-1.27, 8.72, 20.18], [-0.32, 6.01, 20.17], [0.61, 3.29, 20.15], [-3.15, 6.56, 20.16], [-2.21, 3.84, 20.14], [8.12, 4.38, 20.16], [-5.97, 7.1, 20.18], [4.36, 7.64, 20.16], [-5.82, 5.09, 1.61], [-0.19, 1.83, 1.6], [-2.05, 5.1, 1.6], [3.58, 1.84, 1.81], [1.69, 5.1, 1.61], [-0.17, 8.36, 1.61], [5.45, 5.11, 1.6], [1.67, 9.42, 3.23], [-2.07, 2.93, 3.2], [-3.95, 6.17, 3.22], [1.69, 2.93, 3.2], [-0.16, 6.16, 3.22], [5.46, 2.93, 3.21], [3.58, 6.21, 3.23], [-3.96, 4.01, 4.71], [-5.84, 7.25, 4.74], [-0.2, 4.0, 4.71], [-2.08, 7.25, 4.75], [3.58, 4.03, 4.75], [1.67, 7.26, 4.73], [7.33, 4.0, 4.71], [3.55, 8.35, 6.38], [-0.21, 1.84, 6.25], [-2.08, 5.08, 6.33], [3.57, 1.84, 6.27], [1.68, 5.1, 6.32], [-0.2, 8.32, 6.35], [5.44, 5.09, 6.3], [-2.14, 2.93, 7.82], [-3.94, 6.17, 7.84], [1.66, 2.95, 7.79], [-0.22, 6.14, 7.85], [5.49, 2.9, 7.84], [3.53, 6.19, 7.87], [1.64, 9.39, 7.85], [-3.94, 3.96, 9.47], [-5.85, 7.35, 9.09], [-0.22, 4.0, 9.45], [-2.07, 7.22, 9.48], [3.51, 4.0, 9.44], [1.67, 7.19, 9.53], [7.27, 3.94, 9.41], [-0.24, 1.76, 10.81], [-2.04, 5.04, 11.02], [3.54, 1.74, 10.82], [1.61, 5.04, 10.96], [-0.18, 8.07, 11.11], [5.35, 5.01, 10.9], [3.56, 8.01, 11.03], [-2.04, 2.67, 12.21], [-4.17, 6.06, 12.25], [1.69, 2.61, 12.24], [5.26, 2.86, 12.17], [1.73, 9.42, 12.25], [3.72, 6.07, 12.32]], "top_of_the_easiest_route_A": [[-0.28, 9.35, 25.7], [5.3, 6.03, 25.63], [-5.94, 5.94, 25.7], [-0.35, 2.76, 25.63], [-2.2, 6.02, 25.65], [3.42, 2.76, 26.13], [1.46, 6.03, 25.7], [3.73, 4.38, 21.62], [-0.01, 7.63, 21.68], [0.94, 4.9, 21.61], [1.87, 2.2, 21.62], [-2.83, 8.19, 21.63], [-1.88, 5.46, 21.58], [-0.97, 2.74, 21.58], [-4.71, 6.03, 21.6], [5.61, 6.57, 21.57], [6.53, 3.84, 21.6], [1.85, 9.8, 21.67], [2.8, 7.1, 21.67], [5.26, 4.99, 23.02], [1.55, 8.18, 23.33], [2.44, 5.46, 23.11], [3.42, 2.76, 23.17], [-1.25, 8.77, 23.11], [-0.32, 5.97, 23.08], [0.57, 3.22, 23.02], [-3.07, 6.56, 23.03], [-2.21, 3.84, 23.08], [8.09, 4.4, 23.07], [-5.94, 7.06, 23.11], [4.4, 7.66, 23.07], [1.67, 10.32, 25.23], [-2.22, 3.85, 25.54], [-4.14, 7.26, 25.21], [1.7, 3.81, 25.21], [-0.37, 7.23, 25.24], [5.19, 3.73, 25.2], [3.33, 7.01, 25.23], [7.32, 3.99, 0.1], [-3.95, 4.06, 0.1], [1.69, 0.74, 0.13], [-0.13, 4.01, 0.1], [-2.02, 7.27, 0.14], [3.58, 4.04, 0.13], [1.71, 7.27, 0.1], [1.69, 7.37, 2.37], [7.32, 4.12, 2.36], [-3.94, 4.11, 2.37], [1.65, 0.84, 2.4], [-0.19, 4.1, 2.37], [-2.04, 7.35, 2.4], [3.57, 4.16, 2.41], [3.54, 6.4, 5.48], [1.64, 9.66, 5.51], [-2.09, 3.14, 5.49], [-3.97, 6.4, 5.5], [1.66, 3.13, 5.51], [-0.21, 6.38, 5.49], [5.43, 3.12, 5.49], [5.4, 5.41, 8.53], [3.51, 8.7, 8.54], [-0.25, 2.18, 8.61], [-2.11, 5.43, 8.6], [3.54, 2.18, 8.63], [1.65, 5.42, 8.61], [-0.23, 8.63, 8.66], [7.15, 4.29, 11.85], [-4.07, 4.41, 11.6], [-6.08, 7.92, 11.74], [-0.25, 4.83, 12.0], [-2.32, 7.6, 11.93], [3.56, 4.66, 11.86], [2.55, 7.33, 12.13], [5.33, 4.84, 14.32], [1.57, 8.09, 14.41], [2.47, 5.39, 14.23], [3.43, 2.69, 14.2], [-1.22, 8.64, 14.31], [-0.36, 5.92, 14.41], [0.58, 3.21, 14.37], [-3.11, 6.47, 14.4], [-2.17, 3.77, 14.28], [8.16, 4.31, 14.36], [-5.96, 7.02, 14.36], [4.39, 7.55, 14.21], [3.73, 4.32, 15.74], [-0.01, 7.58, 15.84], [0.92, 4.86, 15.82], [1.88, 2.14, 15.79], [-2.81, 8.14, 15.77], [-1.89, 5.4, 15.86], [-0.96, 2.7, 15.83], [-4.71, 5.95, 15.79], [5.63, 6.5, 15.76], [6.58, 3.78, 15.8], [1.87, 9.75, 15.84], [2.82, 7.02, 15.77], [5.31, 4.88, 17.23], [1.56, 8.13, 17.28], [2.49, 5.42, 17.23], [3.44, 2.71, 17.22], [-1.26, 8.68, 17.25], [-0.32, 5.96, 17.28], [0.62, 3.25, 17.26], [-3.14, 6.51, 17.26], [-2.21, 3.79, 17.24], [8.13, 4.34, 17.27], [-5.96, 7.05, 17.26], [4.37, 7.59, 17.22], [3.74, 4.35, 18.69], [-0.01, 7.61, 18.73], [0.93, 4.89, 18.71], [1.88, 2.18, 18.7], [-2.83, 8.16, 18.7], [-1.89, 5.43, 18.71], [-0.96, 2.72, 18.71], [-4.71, 5.98, 18.7], [5.62, 6.52, 18.69], [6.56, 3.81, 18.7], [1.87, 9.77, 18.73], [2.81, 7.06, 18.71], [5.3, 4.91, 20.14], [1.55, 8.16, 20.23], [2.49, 5.45, 20.17], [3.43, 2.74, 20.17], [-1.27, 8.7, 20.18], [-0.32, 5.99, 20.18], [0.62, 3.28, 20.16], [-3.15, 6.54, 20.16], [-2.21, 3.82, 20.15], [8.12, 4.36, 20.17], [-5.97, 7.08, 20.18], [4.36, 7.63, 20.16], [-5.82, 5.17, 1.6], [-0.19, 1.91, 1.59], [-2.05, 5.18, 1.6], [3.56, 1.95, 1.8], [1.68, 5.18, 1.6], [-0.18, 8.44, 1.6], [5.44, 5.19, 1.59], [1.66, 9.55, 3.2], [-2.07, 3.04, 3.19], [-3.95, 6.29, 3.19], [1.68, 3.04, 3.21], [-0.17, 6.28, 3.19], [5.45, 3.04, 3.19], [3.57, 6.32, 3.19], [-3.97, 4.21, 4.7], [-5.86, 7.46, 4.72], [-0.21, 4.2, 4.7], [-2.09, 7.46, 4.72], [3.54, 4.21, 4.73], [1.66, 7.47, 4.71], [7.3, 4.21, 4.7], [3.54, 8.59, 6.24], [-0.22, 2.08, 6.3], [-2.09, 5.32, 6.27], [3.54, 2.07, 6.29], [1.67, 5.32, 6.28], [-0.22, 8.57, 6.31], [5.42, 5.32, 6.23], [-2.1, 3.25, 7.81], [-3.99, 6.51, 7.79], [1.64, 3.23, 7.82], [-0.23, 6.45, 7.8], [5.43, 3.22, 7.79], [3.53, 6.5, 7.76], [1.61, 9.77, 7.81], [-4.0, 4.35, 9.28], [-5.92, 7.64, 9.33], [-0.25, 4.36, 9.49], [-2.16, 7.56, 9.42], [3.54, 4.37, 9.36], [1.69, 7.58, 9.26], [7.28, 4.36, 9.4], [-0.69, 2.62, 12.08], [-2.18, 5.43, 10.9], [3.42, 2.26, 10.86], [1.7, 5.61, 10.85], [-0.47, 8.75, 10.85], [5.4, 5.5, 10.73], [3.53, 8.79, 10.75], [-4.33, 6.58, 12.24], [1.69, 3.58, 12.14], [0.28, 7.08, 12.27], [5.23, 3.29, 12.2], [1.68, 9.59, 12.25], [6.08, 6.11, 12.51]]}, "notes_on_the_results": {"doubts": ["For B in place of Si, with one Si vacancy, at the interface: at its highest point in either direction the two sides have sheared by 0.4 Å, which one defect couldn't do to a wide interface, so that barrier may depend on the cell's width."]}, "run_times": ["search for forms and paths on the learned potential PET-MAD (188 atoms): 13,797 s on 16 vCPUs (AMD EPYC).", "r²SCAN relaxations of forms, paths and saddles in the DFT code, 24 runs (188 atoms): 13 to 261 s each on one H100.", "force constants on the learned potential PET-MAD, from which DFT's optimiser starts, 19 runs (188 atoms): 78 to 662 s each on 8 vCPUs (AMD EPYC, Intel Xeon).", "search for forms and paths on the learned potential PET-MAD, 18 runs (95 to 188 atoms): 3 to 2,319 s each on 8 vCPUs (AMD EPYC, Intel Xeon).", "r²SCAN single point, with a search for lower electronic states, in the DFT code, 7 runs (188 to 324 atoms): 75 to 104 s each on one H100.", "PBEsol stresses of the perfect crystal, for its lattice, in the DFT code (3 atoms): 6 s on 16 vCPUs (AMD EPYC).", "PBEsol single point, with a search for lower electronic states, in the DFT code, 2 runs (188 atoms): 36 to 40 s each on one H100.", "RPBE stresses of the perfect crystal, for its lattice, in the DFT code (3 atoms): 6 s on 16 vCPUs (AMD EPYC).", "RPBE single point, with a search for lower electronic states, in the DFT code, 2 runs (188 atoms): 43 to 46 s each on one H100.", "r²SCAN single point, with a search for lower electronic states, in the DFT code (189 atoms): 73 s on one H200.", "PBEsol single point, with a search for lower electronic states, in the DFT code (189 atoms): 31 s on one H200.", "RPBE single point, with a search for lower electronic states, in the DFT code (189 atoms): 32 s on one H200.", "r²SCAN relaxations of forms, paths and saddles in the DFT code, 8 runs (95 atoms): 100 to 1,308 s each on 8 vCPUs (AMD EPYC, AMD EPYC 9755).", "r²SCAN single point, with a search for lower electronic states, in the DFT code, 6 runs (95 to 96 atoms): 326 to 734 s each on 8 vCPUs (AMD EPYC, AMD EPYC 9755, Intel Xeon).", "PBEsol single point, with a search for lower electronic states, in the DFT code, 4 runs (95 to 96 atoms): 219 to 329 s each on 8 vCPUs (AMD EPYC, AMD EPYC 9755).", "RPBE single point, with a search for lower electronic states, in the DFT code, 4 runs (95 to 96 atoms): 174 to 376 s each on 8 vCPUs (AMD EPYC, AMD EPYC 9755).", "r²SCAN relaxation (95 atoms): 89 s on 8 vCPUs (AMD EPYC 9755).", "r²SCAN relaxation (323 atoms): 15 s on one H100."]}